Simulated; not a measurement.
{"formula": "NaSH", "space_group": "P2_1/m", "property": "Seebeck coefficient against doping and temperature", "of": {"carriers": "electrons"}, "method": {"name": "Boltzmann equation at a constant relaxation time, on HSE06's bands with spin–orbit coupling, as our own script fitted them to its levels and r²SCAN's", "program": "The DFT code and BoltzTraP2 26.3.1", "known_error": "In our only tests with gaps over 1 eV in r²SCAN, on three oxides and TiCoSb, whose gaps reach 2.2 eV, it fell short of all 14 measured coefficients, typically by a third."}, "notes": ["BoltzTraP2 interpolated the bands from 492 k-points that symmetry leaves distinct, and misses further points near the edges by about 1 meV.", "Each mass is that of one parabolic band with as many electrons and the same conductivity or Seebeck coefficient.", "The values without an axis are for grains of all orientations side by side. In so low a symmetry the axes are the conductivity's principal ones, which are found anew at each doping and temperature.", "While one sign of carrier conducts, the coefficient depends on how the relaxation time changes with energy, and not on its length. The second set of values has scattering in proportion to the density of states, which in doped crystals missed measurements by more, nearly always falling short, and sometimes had the wrong sign.", "Doping only moves the Fermi level in the static crystal's bands, which is crude at 10²¹ per cm³. Phonon drag and polarons are left out, and whether the crystal can be so doped or so heated isn't calculated.", "The remaining notes are on the crystal's structure and ground state.", "The gap in r²SCAN is typically 20 to 30% too narrow, by our tests."], "caution": "Some of these results are doubtful; see the notes after them.", "values": {"net_doping_per_cm3": [1e+18, 1e+19, 1e+20, 1e+21], "seebeck_coefficient_microvolt_per_K": {"300 K": [-363, -176, -51, null], "600 K": [-453, -259, -99, null], "900 K": [-512, -316, -145, null]}, "seebeck_coefficient_with_scattering_by_density_of_states_microvolt_per_K": {"300 K": [-313, -136, -30, null], "600 K": [-403, -212, -57, null], "900 K": [-452, -257, -82, null]}, "seebeck_coefficient_by_axis_microvolt_per_K": {"best conducting": {"300 K": [-363, -176, -50, null], "600 K": [-452, -259, -99, null], "900 K": [-512, -316, -146, null]}, "second": {"300 K": [-362, -176, -50, null], "600 K": [-453, -258, -98, null], "900 K": [-510, -315, -145, null]}, "third": {"300 K": [-363, -178, -53, null], "600 K": [-456, -262, -101, null], "900 K": [-514, -318, -146, null]}}, "conductivity_over_relaxation_time_1e18_per_ohm_m_s": {"300 K": [0.078, 0.78, 7.2, null], "600 K": [0.076, 0.75, 7.1, null], "900 K": [0.072, 0.72, 6.8, null]}, "conductivity_over_relaxation_time_by_axis_1e18_per_ohm_m_s": {"best conducting": {"300 K": [0.089, 0.89, 8.2, null], "600 K": [0.086, 0.86, 8.0, null], "900 K": [0.082, 0.82, 7.7, null]}, "second": {"300 K": [0.089, 0.88, 8.1, null], "600 K": [0.086, 0.85, 7.9, null], "900 K": [0.082, 0.81, 7.6, null]}, "third": {"300 K": [0.056, 0.56, 5.4, null], "600 K": [0.055, 0.55, 5.3, null], "900 K": [0.053, 0.53, 5.0, null]}}, "fermi_level_above_the_conduction_band_bottom_eV": {"300 K": [-0.04, 0.03, 0.21, null], "600 K": [-0.14, -0.01, 0.19, null], "900 K": [-0.26, -0.08, 0.17, null]}, "conductivity_mass_in_electron_masses": {"300 K": [0.36, 0.36, 0.39, null], "600 K": [0.37, 0.37, 0.4, null], "900 K": [0.39, 0.39, 0.42, null]}, "seebeck_mass_in_electron_masses": {"300 K": [0.36, 0.36, 0.37, null], "600 K": [0.37, 0.37, 0.38, null], "900 K": [0.38, 0.39, 0.42, null]}, "highest_power_factor_over_relaxation_time_1e10_W_per_m_K2_s": {"300 K": 3.0, "600 K": 11, "900 K": 22}, "doping_at_that_power_factor_per_cm3": {"300 K": 5e+20, "600 K": 6e+20, "900 K": 6e+20}, "seebeck_coefficient_at_that_power_factor_microvolt_per_K": {"300 K": -32, "600 K": -59, "900 K": -83}, "with_a_coefficient_of_at_least_100_microvolt_per_K": {"highest_power_factor_over_relaxation_time_1e10_W_per_m_K2_s": {"300 K": 2.5, "600 K": 7.1, "900 K": 18}, "doping_at_that_power_factor_per_cm3": {"300 K": 2e+19, "600 K": 6e+19, "900 K": 3e+20}, "seebeck_coefficient_at_that_power_factor_microvolt_per_K": {"300 K": -131, "600 K": -129, "900 K": -101}}, "gap_of_these_bands_eV": 4.4}, "structure": {"cell": {"a": 3.916, "b": 4.448, "c": 5.937, "beta": 99.85}, "sites": [["Na", "2e", 0.2374, 0.25, 0.2669], ["H", "2e", 0.5482, 0.25, 0.8965], ["S", "2e", 0.244, 0.25, 0.7513]], "relaxed_in": "r²SCAN", "starting_structure": "a calculated one from the Materials Project"}, "ground_state": {"method": "r²SCAN", "program": "dft", "energy_above_hull_meV_per_atom": 0, "magnetic_order": "none"}, "notes_on_the_results": {"notes": ["The bands are r²SCAN's, corrected by a fit to HSE06's own levels at 70 k-points. Near the edges the fit misses a point that is left out of it by about 1 meV, on average.", "The bands have a gap of 4.40 eV, against a gap of 3.95 eV in r²SCAN with spin–orbit coupling.", "Within 0.3 eV of their bottom, the conduction bands have minima at Γ (one valley).", "A null Seebeck coefficient at one doping is where the Fermi level would lie over 0.5 eV beyond the gap, which wasn't calculated.", "The highest power factor is sought among the dopings of 10¹⁷ to 10²¹ per cm³ that give the coefficient the carriers' own sign, and leave the Fermi level within 0.5 eV of the gap. At 300, 600 and 900 K it is still rising at one of those limits. At 300, 600 and 900 K its coefficient is under 100 μV/K in size, so the carriers' own conduction of heat would leave a poor thermoelectric."]}, "run_times": {"this_property": ["r²SCAN+SOC single point with band energies, 3 runs (6 atoms, 90 k-points): from 6 s (bands at 123 k-points) to 9 s (bands at 289 k-points) on 16 vCPUs (AMD EPYC), summing to 23 s.", "r²SCAN+SOC single point with band energies, 3 runs (6 atoms, 90 k-points): from 10 s (bands at 18 k-points) to 11 s (bands at 26 k-points) on 4 vCPUs (AMD EPYC), summing to 32 s.", "Gaussian-process model of a hybrid's correction to the bands, 3 runs: 1 s each on 4 vCPUs (Intel Xeon), summing to 3 s.", "HSE06+SOC single point with band energies, 2 runs (6 atoms, 60 k-points, light settings): 23 s (bands at 28 k-points) and 23 s (bands at 20 k-points) on 16 vCPUs (AMD EPYC).", "BoltzTraP2, band interpolation and Boltzmann transport (6 atoms, 6 bands, 492 irreducible k-points): 8 s on 4 vCPUs (Intel Xeon).", "BoltzTraP2, band interpolation and search for valleys (6 atoms, 6 bands, 492 irreducible k-points): 6 s on 4 vCPUs (Intel Xeon).", "Together these used 22 vCPU-minutes."]}}